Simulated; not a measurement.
{"formula": "C5H4BrNO3", "space_group": "Pna2_1", "property": "band gap", "method": {"name": "HSE06, without phonons or spin–orbit coupling, but for the values that name the coupling", "program": "dft", "known_error": ""}, "notes": ["Coordinates of k are in the reciprocal axes of the conventional cell."], "values": {"band_gap_eV": 3.3, "gap_type": "direct", "valence_top_at": "zone-boundary point k = (0, 0, 0.5)", "conduction_bottom_at": "zone-boundary point k = (0, 0, 0.5)", "least_direct_gap_eV": 3.3, "band_gap_with_spin_orbit_eV": 3.29}, "structure": {"cell": {"a": 7.2, "b": 15.664, "c": 5.498}, "sites": [["C", "4a", 0.0734, 0.2012, 0], ["C", "4a", 0.1577, 0.2167, 0.2185], ["C", "4a", 0.166, 0.0778, 0.1269], ["C", "4a", 0.1871, 0.9853, 0.106], ["C", "4a", 0.2181, 0.136, 0.3009], ["H", "4a", 0.0555, 0.9521, 0.0846], ["H", "4a", 0.1738, 0.2779, 0.3056], ["H", "4a", 0.2072, 0.6225, 0.9667], ["H", "4a", 0.235, 0.4588, 0.7573], ["O", "4a", 0.0032, 0.3335, 0.8651], ["O", "4a", 0.0749, 0.1175, 0.9426], ["O", "4a", 0.0974, 0.7766, 0.1599], ["N", "4a", -0.0116, 0.2559, 0.831], ["Br", "4a", 0.1733, 0.4543, 0.3083]], "relaxed_in": "r²SCAN+rVV10", "starting_structure": "a measured one from the Crystallography Open Database"}, "ground_state": {"method": "r²SCAN+rVV10", "program": "dft", "energy_above_hull_meV_per_atom": 546, "band_gap_eV": 2.53, "magnetic_order": "none"}, "notes_on_the_results": {"notes": ["The conduction bands are as low at the zone-boundary point k = (0, 0.5, 0.5), to within 0.01 eV.", "The gap with spin–orbit coupling is HSE06's, less the 0.01 eV that the coupling takes from the gap in r²SCAN on this structure.", "The remaining notes are on the crystal's structure and ground state.", "Its volume ends 8% smaller than in the measured structure from which it began. The calculation leaves out thermal and zero-point expansion."]}, "run_times": {"this_property": ["HSE06 single point with band energies (56 atoms, 18 k-points, bands at 7 k-points): 1.9 min on 32 vCPUs (Intel Xeon).", "r²SCAN single point (56 atoms, 18 k-points): 38 s on 4 vCPUs (Intel Xeon).", "r²SCAN single point (56 atoms, 64 k-points): 26 s on 16 vCPUs (Intel Xeon).", "r²SCAN single point with band energies, 4 runs (56 atoms, 18 k-points): from 20 s (bands at 15 k-points) to 44 s (bands at 27 k-points) on 16 vCPUs, summing to 2.0 min.", "r²SCAN+SOC single point with band energies (56 atoms, 18 k-points, with a search for the band edges over many further k-points): 1.9 min on 16 vCPUs (AMD EPYC).", "Together these used 2.3 vCPU-hours.", "Of these, the runs added for a study of the band edges with spin–orbit coupling (methods run: r²SCAN, r²SCAN+SOC) used 73 vCPU-minutes.", "A calculation may also rest on runs that weren't added for it."]}}